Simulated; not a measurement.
{"formula": "Mg2VBr6", "space_group": "C2/m", "property": "relaxed structure and formation energy", "method": {"name": "r²SCAN+U+rVV10 (U = 1 eV on V)", "program": "dft", "known_error": "On oxides and halides with a U in our tests, it missed measured formation enthalpies by 0.03 eV per atom and volumes by 2% on average. Its competing phases and elements may have used any of our builds. Put on one zero, their energies agreed within 0.13 meV per atom in nine of ten, but about one magnetic run in fifty ended in another state."}, "notes": ["A learned potential took the relaxation's first steps, and DFT finished it. No distortion of lower symmetry was looked for, except any that an order of spins or orbitals brings, so the crystal may be unstable against one.", "The hull is built from a list of measured and predicted phases of these elements, in the same method. Most of those were relaxed by a learned potential and then loosely by DFT, which in a few left the potential's cell as it was.", "The energies of the metals with a U, and of O₂, F₂ and Cl₂, each have a shift that is fitted to measured formation enthalpies.", "A label such as Br1 counts that element's sites, in the structure's order.", "The formation energy is relative to hcp Mg, V's fitted energy and solid Br₂.", "Its gap is called direct or indirect in the zone of the magnetic cell, which is twice as large as the crystal's primitive cell and folds its bands.", "In our tests on five chlorides and bromides, the gap in r²SCAN with a U was up to 1.5 eV too narrow.", "r²SCAN+U+rVV10 can choose the wrong magnetic order, or give one to a crystal that really has none."], "values": {"formation_energy_eV_per_atom": -1.543, "energy_above_hull_meV_per_atom": 0, "band_gap_eV": 3.32, "gap_is_direct": true, "least_direct_gap_eV": 3.32, "density_g_per_cm3": 4.07, "volume_Å3_per_atom": 26.27, "magnetic_order": "antiferromagnetic", "kind_of_order_is_decided_in_this_method": true, "net_moment_μB_per_formula_unit": 0.0, "dimensions_of_bonding": 2, "is_polar": false, "nearest_neighbours_Å": {"V–Br": 2.65, "Mg–Br": 2.67}, "neighbours": {"Mg": "6 Br at 2.67 Å [MgBr₆ octahedron]", "V": "6 Br (2 at 2.65 and 4 at 2.66 Å) [VBr₆ octahedron]", "Br1": "1 V at 2.65 Å and 2 Mg at 2.67 Å", "Br2": "3 Mg at 2.67 Å", "Br3": "2 V at 2.66 Å and 1 Mg at 2.67 Å"}, "shortest_distances_of_other_pairs_Å": {"Mg–Mg": 3.81, "V–V": 3.81, "Mg–V": 3.81}, "lowest_mixture_of_other_formulas": [{"formula": "MgVBr4", "space_group": "P2/m", "share_of_atoms": 0.667, "formation_energy_eV_per_atom": -1.46, "structure_is_from": "Alexandria"}, {"formula": "MgBr2", "space_group": "P-3m1", "share_of_atoms": 0.333, "formation_energy_eV_per_atom": -1.71, "structure_is_from": "the Materials Project"}], "energy_above_that_mixture_meV_per_atom": 0}, "structure": {"cell": {"a": 16.679, "b": 3.806, "c": 7.66, "beta": 103.52}, "sites": [["Mg", "4i", 0.3336, 0, 0.6671], ["V", "2a", 0, 0, 0], ["Br", "4i", 0.1634, 0, 0.0879], ["Br", "4i", 0.1689, 0, 0.5779], ["Br", "4i", 0.498, 0, 0.7573]], "relaxed_in": "r²SCAN+U+rVV10 (U = 1 eV on V)", "before_relaxation": {"source": "a calculated one from the Alexandria database", "space_group": "C2/m", "cell": {"a": 17.979, "b": 3.863, "c": 8.361, "beta": 109.65}, "sites": [["Mg", "4i", 0.3338, 0, 0.6686], ["V", "2a", 0, 0, 0], ["Br", "4i", 0.1562, 0, 0.1008], ["Br", "4i", 0.1743, 0, 0.5625], ["Br", "4i", 0.4928, 0, 0.778]]}}, "notes_on_the_results": {"notes": ["Through its 6 Br, Mg shares edges with 4 Mg and 2 V. Through its 6 Br, V shares edges with 4 Mg and 2 V.", "The strongest bonds, judged by their lengths, form layers, and the shortest contact between those is Br–Br at 3.93 Å.", "Another structure of this formula, one built by analogy with a form of Mg₂MnBr₆, in space group P-31m, is level with the crystal, and has nearly the same volume.", "Occupations of the d shells' natural orbitals, out of 1 for each spin, with U = 1 eV on V: V, majority 0.99 × 3, 0.17 × 2 and minority 0.13 × 2, 0.03 × 3."]}, "run_times": {"relaxation_and_ground_state": ["The learned potential PET-OMat, first guess at the structure, which DFT may not use (9 atoms): 8 s on 4 vCPUs (AMD EPYC).", "r²SCAN+U+rVV10 single point, 10 runs: from 6 s (9 atoms, 24 k-points, light settings) to 27 s (9 atoms, 36 k-points, spin-polarised) on 4 vCPUs (Intel Xeon), summing to 2.1 min.", "r²SCAN+U+rVV10 single point, 8 runs (spin-polarised, light settings): from 6 s (18 atoms, 18 k-points) to 19 s (36 atoms, 12 k-points) on 16 vCPUs (Intel Xeon), summing to 92 s.", "r²SCAN+U+rVV10 relaxation, 6 runs (spin-polarised): from 7 s (9 atoms, 36 k-points, 2 steps) to 20 s (9 atoms, 192 k-points, 2 steps) on 16 vCPUs, summing to 81 s.", "r²SCAN+U+rVV10 single point with band energies, 2 runs (18 atoms, 96 k-points, spin-polarised): 37 s (bands at 93 k-points) and 37 s (bands at 54 k-points) on 16 vCPUs (Intel Xeon).", "Together these used 75 vCPU-minutes."]}}